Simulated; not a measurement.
{"material": "amorphous Ge₀.₇Si₀.₃O₂ on monolayer WSe₂", "family": "amorphous insulators on monolayer channels", "design": {"channel": "WSe2", "host": "Ge", "guest": "Si", "share": 0.3, "nitrogen": 0}, "what": "one cell of amorphous Ge₀.₇Si₀.₃O₂", "formula": "Ge26O74Si11", "method": "Quenched from the melt with the learned potential PET-MAD, which also gave the vibrations, and relaxed with its cell in r²SCAN (our DFT code). The gap with vibrations is from one snapshot, so its difference from the gap at rest is noisy. A gap is at Γ. It passes over one filled level for every 20 anions, and up to as many empty ones that are spread over fewer than ten atoms. The optical permittivity is from r²SCAN in VASP.", "check_against_measurements": {"summary": "This method failed its check, against 20 barriers for holes by photoemission on MoS₂ and WS₂ of one or more layers. A change of insulator was 1.31 eV off (root mean square), where 0.5 was allowed and predicting no change gives 1.28. The values were 1.0 eV off, and the worst, one each of TiO₂ and ZnO, 2.5 eV. Three changes of channel on silica were 0.95 eV off, against 0.57. Six conduction edges by internal photoemission were from 0.4 eV too low to 1.4 eV too high. These figures are from before hydrogen was tethered to the anions in the melt. The channel's gap, which the barrier for electrons subtracts, is unchecked, as are the density, the permittivity and the bonds.", "properties": {}}, "caveats": ["By our own rule, a cell is partly crystallised if its cations' strongest Bragg peak is over half a perfect crystal's. Glassy ones have 0.15 to 0.4 of it, and some lie between.", "The hybrid's gaps of these glasses can miss those of real films by about 2 eV either way. Silica's is 9.9 eV against a measured 8.9 (Afanas'ev and Stesmans, 2000)."], "quench_ps": 13.8, "partly_crystallised": false, "density_g_cm3": 3.114, "optical_permittivity_zz": 2.393, "gap_ev": {"r2scan": 3.716, "hse06": 4.936, "dielectric_dependent_pbe0": 7.534, "dielectric_dependent_pbe0_with_vibrations": 7.436}, "cations": {"Ge": {"anions_around": 4.038, "median_bond_angstrom": 1.747}, "Si": {"anions_around": 4.0, "median_bond_angstrom": 1.621}}, "largest_force_left_ev_angstrom": 0.045, "structure_from_learned_potential": {"lattice_angstrom": [[12.202, 0.0, 0.0], [0.0, 12.202, 0.0], [0.0, 0.0, 12.202]], "sites_fractional": [["O", 0.6567, 0.3968, 0.3389], ["O", 0.0032, 0.6777, 0.3111], ["O", 0.7556, 0.4334, 0.8155], ["Ge", 0.7185, 0.2773, 0.2795], ["O", 0.0801, 0.0706, 0.9212], ["Si", 0.1911, 0.0, 0.9477], ["Ge", 0.8283, 0.9125, 0.7115], ["O", 0.5807, 0.5883, 0.2308], ["O", 0.1645, 0.1984, 0.0767], ["O", 0.0078, 0.194, 0.4946], ["O", 0.5384, 0.105, 0.8375], ["O", 0.7229, 0.9941, 0.7605], ["O", 0.2702, 0.2956, 0.2243], ["O", 0.8101, 0.6789, 0.4527], ["O", 0.5341, 0.1296, 0.5949], ["Si", 0.5198, 0.482, 0.971], ["Ge", 0.643, 0.0181, 0.8782], ["Si", 0.1574, 0.915, 0.3828], ["O", 0.9541, 0.4698, 0.6957], ["Si", 0.672, 0.3377, 0.8493], ["O", 0.4502, 0.5628, 0.8912], ["Ge", 0.5406, 0.1917, 0.4637], ["Ge", 0.6609, 0.6186, 0.1178], ["Ge", 0.6394, 0.7859, 0.9477], ["O", 0.4815, 0.6056, 0.6666], ["O", 0.8536, 0.247, 0.3282], ["O", 0.1968, 0.883, 0.8835], ["O", 0.7317, 0.2573, 0.935], ["Ge", 0.95, 0.7341, 0.831], ["O", 0.4434, 0.4644, 0.0791], ["O", 0.9878, 0.8036, 0.4988], ["O", 0.4136, 0.7261, 0.4993], ["Ge", 0.9524, 0.6747, 0.4434], ["O", 0.2453, 0.0113, 0.3348], ["O", 0.8754, 0.1662, 0.1012], ["O", 0.3909, 0.2366, 0.7501], ["Si", 0.1627, 0.6719, 0.7091], ["O", 0.5902, 0.7365, 0.0716], ["Ge", 0.8292, 0.5251, 0.7387], ["O", 0.6227, 0.7023, 0.831], ["O", 0.1027, 0.3626, 0.5872], ["Ge", 0.3051, 0.2202, 0.1084], ["O", 0.332, 0.9572, 0.5442], ["O", 0.8468, 0.6358, 0.8264], ["O", 0.3433, 0.6239, 0.2233], ["Si", 0.5411, 0.4258, 0.4], ["Ge", 0.7383, 0.1777, 0.0555], ["Ge", 0.4497, 0.5297, 0.2066], ["Ge", 0.5264, 0.1905, 0.7234], ["O", 0.1028, 0.9803, 0.4836], ["O", 0.1984, 0.9681, 0.0794], ["O", 0.7081, 0.0489, 0.0004], ["Si", 0.511, 0.6458, 0.543], ["O", 0.9826, 0.3042, 0.9751], ["Ge", 0.9476, 0.1509, 0.3702], ["Ge", 0.3172, 0.209, 0.8685], ["O", 0.1394, 0.3341, 0.3867], ["O", 0.9155, 0.8719, 0.8157], ["O", 0.7783, 0.8124, 0.9736], ["O", 0.7519, 0.575, 0.6294], ["O", 0.7974, 0.3637, 0.1584], ["O", 0.6189, 0.7222, 0.5425], ["O", 0.5547, 0.3756, 0.9013], ["O", 0.2977, 0.0704, 0.9076], ["Ge", 0.1273, 0.2811, 0.2542], ["Ge", 0.9198, 0.3055, 0.1133], ["O", 0.4425, 0.4332, 0.3093], ["O", 0.1582, 0.5533, 0.652], ["O", 0.6388, 0.5273, 0.0107], ["O", 0.3735, 0.2644, 0.9917], ["O", 0.903, 0.993, 0.6199], ["Si", 0.0418, 0.7721, 0.2261], ["O", 0.1461, 0.7252, 0.1588], ["Ge", 0.2882, 0.7344, 0.1538], ["Si", 0.7445, 0.6933, 0.5685], ["O", 0.5363, 0.5406, 0.4677], ["O", 0.802, 0.6373, 0.1275], ["O", 0.9388, 0.8134, 0.1549], ["O", 0.5073, 0.3296, 0.486], ["O", 0.2122, 0.6606, 0.832], ["O", 0.3698, 0.0989, 0.1577], ["O", 0.3415, 0.8557, 0.2145], ["Si", 0.1202, 0.2658, 0.4982], ["O", 0.6364, 0.2804, 0.7334], ["O", 0.0791, 0.8869, 0.2833], ["Ge", 0.307, 0.813, 0.5321], ["O", 0.9865, 0.7148, 0.9685], ["Ge", 0.4892, 0.6619, 0.7968], ["O", 0.0324, 0.3611, 0.1844], ["O", 0.8991, 0.0163, 0.3925], ["O", 0.6546, 0.1794, 0.3831], ["O", 0.2332, 0.7635, 0.6428], ["O", 0.4032, 0.7773, 0.8081], ["Ge", 0.2848, 0.7695, 0.889], ["Ge", 0.0897, 0.2141, 0.9519], ["Si", 0.0527, 0.4845, 0.607], ["Ge", 0.962, 0.9452, 0.5008], ["O", 0.2227, 0.8057, 0.4163], ["Ge", 0.8722, 0.7399, 0.0541], ["O", 0.1842, 0.2647, 0.8544], ["O", 0.2257, 0.1803, 0.5198], ["O", 0.3313, 0.7369, 0.019], ["O", 0.6534, 0.2047, 0.1682], ["O", 0.0609, 0.1522, 0.2777], ["O", 0.7918, 0.7937, 0.6408], ["Ge", 0.2914, 0.9854, 0.1865], ["O", 0.426, 0.1241, 0.4027], ["O", 0.037, 0.7126, 0.7207], ["Ge", 0.3091, 0.0774, 0.4655], ["O", 0.5683, 0.9028, 0.9151], ["O", 0.0054, 0.5556, 0.5027]]}, "structure_after_r2scan": {"lattice_angstrom": [[12.178, 0.481, 0.315], [0.481, 12.198, 0.15], [0.315, 0.15, 12.167]], "sites_fractional": [["O", 0.6408, 0.3835, 0.3411], ["O", 0.0361, 0.6787, 0.3143], ["O", 0.7562, 0.4244, 0.7983], ["Ge", 0.7121, 0.2692, 0.2763], ["O", 0.0773, 0.0864, 0.9143], ["Si", 0.1912, 0.0117, 0.9378], ["Ge", 0.8134, 0.9027, 0.7095], ["O", 0.5769, 0.5749, 0.2391], ["O", 0.1562, 0.2071, 0.0674], ["O", 0.0015, 0.2047, 0.4981], ["O", 0.5346, 0.1183, 0.8481], ["O", 0.7021, 0.9853, 0.7618], ["O", 0.2548, 0.305, 0.2113], ["O", 0.8314, 0.6812, 0.4447], ["O", 0.5463, 0.1198, 0.5995], ["Si", 0.5316, 0.4857, 0.9762], ["Ge", 0.6359, 0.0202, 0.8893], ["Si", 0.1618, 0.9143, 0.3772], ["O", 0.9685, 0.4681, 0.7053], ["Si", 0.6758, 0.3324, 0.8395], ["O", 0.4655, 0.5784, 0.9018], ["Ge", 0.5392, 0.1774, 0.4647], ["Ge", 0.6615, 0.6067, 0.126], ["Ge", 0.6317, 0.7916, 0.968], ["O", 0.5185, 0.6061, 0.6783], ["O", 0.8478, 0.2475, 0.3258], ["O", 0.1964, 0.896, 0.8735], ["O", 0.7391, 0.2505, 0.925], ["Ge", 0.9376, 0.7184, 0.8433], ["O", 0.4535, 0.4616, 0.0857], ["O", 0.9945, 0.8026, 0.5046], ["O", 0.4175, 0.7169, 0.5136], ["Ge", 0.9738, 0.6766, 0.4453], ["O", 0.2485, 0.0087, 0.3289], ["O", 0.8811, 0.1695, 0.0945], ["O", 0.3923, 0.2468, 0.7396], ["Si", 0.1643, 0.6654, 0.7171], ["O", 0.579, 0.726, 0.0842], ["Ge", 0.8358, 0.5217, 0.7408], ["O", 0.6276, 0.7239, 0.8415], ["O", 0.1165, 0.3584, 0.5877], ["Ge", 0.2939, 0.2278, 0.0961], ["O", 0.3265, 0.9488, 0.5427], ["O", 0.8409, 0.6215, 0.8388], ["O", 0.3405, 0.6295, 0.2161], ["Si", 0.5259, 0.4158, 0.409], ["Ge", 0.7455, 0.1721, 0.0485], ["Ge", 0.4479, 0.5272, 0.2124], ["Ge", 0.531, 0.1915, 0.722], ["O", 0.1022, 0.9785, 0.4812], ["O", 0.1999, 0.9774, 0.0698], ["O", 0.7189, 0.0454, 0.9962], ["Si", 0.5228, 0.6364, 0.5476], ["O", 0.9707, 0.3219, 0.9708], ["Ge", 0.948, 0.1564, 0.3768], ["Ge", 0.3124, 0.2183, 0.8572], ["O", 0.1222, 0.3416, 0.382], ["O", 0.8881, 0.8536, 0.8193], ["O", 0.7676, 0.8117, 0.9993], ["O", 0.7718, 0.5802, 0.6273], ["O", 0.7798, 0.3668, 0.1596], ["O", 0.6282, 0.7057, 0.5179], ["O", 0.5613, 0.3805, 0.901], ["O", 0.2965, 0.0786, 0.894], ["Ge", 0.1135, 0.2896, 0.2511], ["Ge", 0.9075, 0.3115, 0.1102], ["O", 0.4266, 0.4396, 0.3234], ["O", 0.1716, 0.5438, 0.666], ["O", 0.6496, 0.5222, 0.0143], ["O", 0.3628, 0.2731, 0.9776], ["O", 0.8986, 0.9855, 0.6295], ["Si", 0.0501, 0.7772, 0.224], ["O", 0.1512, 0.7409, 0.1384], ["Ge", 0.2941, 0.7425, 0.1393], ["Si", 0.7526, 0.6933, 0.5565], ["O", 0.5309, 0.5234, 0.4829], ["O", 0.7986, 0.6302, 0.145], ["O", 0.9334, 0.808, 0.1691], ["O", 0.4907, 0.3144, 0.4891], ["O", 0.2184, 0.6656, 0.8361], ["O", 0.3633, 0.1039, 0.1465], ["O", 0.3444, 0.8577, 0.2005], ["Si", 0.1154, 0.2677, 0.4938], ["O", 0.6388, 0.2761, 0.7281], ["O", 0.0838, 0.8895, 0.281], ["Ge", 0.3038, 0.8071, 0.5339], ["O", 0.9759, 0.7018, 0.9792], ["Ge", 0.5055, 0.6734, 0.802], ["O", 0.0123, 0.3663, 0.1815], ["O", 0.9014, 0.0246, 0.4018], ["O", 0.6549, 0.1659, 0.3789], ["O", 0.2194, 0.7596, 0.6406], ["O", 0.4037, 0.7829, 0.7895], ["Ge", 0.2857, 0.7773, 0.8776], ["Ge", 0.0824, 0.2278, 0.9444], ["Si", 0.0704, 0.4829, 0.6164], ["Ge", 0.9639, 0.945, 0.5066], ["O", 0.2324, 0.8033, 0.4128], ["Ge", 0.8659, 0.7359, 0.0751], ["O", 0.177, 0.2788, 0.8446], ["O", 0.2216, 0.1754, 0.5054], ["O", 0.3426, 0.7513, 0.0041], ["O", 0.657, 0.2, 0.1642], ["O", 0.0637, 0.1572, 0.2804], ["O", 0.7754, 0.8002, 0.6254], ["Ge", 0.291, 0.9903, 0.1735], ["O", 0.434, 0.1068, 0.4061], ["O", 0.0338, 0.6994, 0.7344], ["Ge", 0.3092, 0.0672, 0.457], ["O", 0.5584, 0.9166, 0.9464], ["O", 0.0291, 0.5598, 0.5123]]}, "run_times": ["r²SCAN and HSE06 on the channel in our DFT code, 2 runs (3 to 12 atoms): 24 to 45 s each on 16 vCPUs (AMD EPYC, Intel Xeon).", "melt, quench and vibrations of the glass with PET-MAD, 6 runs (111 atoms): 1,515 to 1,641 s each on 4 vCPUs (AMD EPYC).", "r²SCAN relaxation of the glass in our DFT code, 6 runs (111 atoms): 100 to 684 s each on 16 vCPUs (AMD EPYC).", "levels of the glass in our DFT code, once with HSE06 and twice with dielectric-dependent PBE0, 6 runs (111 atoms): 326 to 715 s each on 16 vCPUs (AMD EPYC, Intel Xeon).", "melt and quench of the film with PET-MAD, 16 runs (150 atoms): 1,009 to 2,237 s each on 4 vCPUs (AMD EPYC, Intel Xeon).", "relaxation of the sheet on the film with PET-MAD and D3, 16 runs (186 atoms): 239 to 808 s each on 4 vCPUs (AMD EPYC, Intel Xeon).", "r²SCAN+rVV10 relaxation of the stack in our DFT code, 16 runs (186 atoms): 89 to 171 s each on 16 vCPUs (AMD EPYC, Intel Xeon)."]}